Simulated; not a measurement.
{"title": "Selective deposition: binding and first reactions of IMe [1,3-dimethylimidazol-2-ylidene] on bare Mo(110)", "notation": "A star marks what is bound to the surface.", "series": [{"series": "Selective deposition: IMe [1,3-dimethylimidazol-2-ylidene] on each surface", "what_changes": "the surface"}, {"series": "Selective deposition: each inhibitor on bare Mo(110)", "what_changes": "the inhibitor"}], "method": {"slab": "The slab was cut from the bulk crystal, with 4 atomic layers. The lowest 2 are held at the bulk's places. For this record DFT relaxed all but the 32 held atoms of the slab's 64 (Mo₆₄), in a periodic cell of 10.89 by 10.89 Å at 109° (1.12 nm²) that is 27.5 Å high.", "dft": "Plane-wave PAW DFT, with a cutoff of 510 eV (around which the plane waves fade out), a 3×3 mesh of k-points centred on Γ, Gaussian smearing of 0.2 eV and a dipole correction. Each gas is one molecule in a box, at the same cutoff. Structures were converged on r²SCAN+rVV10's own forces, to 0.03 eV/Å unless a doubt says otherwise, by our optimiser, in which a learned potential only chooses the next point. Each energy is then a single point with a search for lower electronic states, magnetic ones included. The values in optB88-vdW, rev-vdW-DF2 and RPBE are such single points on r²SCAN+rVV10's structures, and not those methods' own minima or saddles. RPBE has no dispersion term, so can put a state that dispersion binds, as it does a large adsorbed molecule, far too high.", "search_for_poses": "Poses of the whole molecule were proposed by the learned potential PET-MAD-S 1.6.0 and another learned potential, from 240 starts and by brief heating. DFT relaxed 4 of the lowest. The bound state is the lowest that stayed whole, of those and of the reactions' own starts, and a lower one may exist.", "search_for_reactions": "The sorts of reaction were chosen by rule, from the molecule's groups and the face's sites. Each was searched with the potential PET-MAD (PET-MAD-S 1.6, learned from r²SCAN without spin), with D3(BJ) added, from many docked starts at a few sites of each kind and from the lowest poses, by climbing from half-made bonds and by driving them. DFT followed the likeliest paths of the likeliest sorts, going by their tops and by how firmly their products are held. A product is its own path's, and a lower one may lie at another site. A saddle has a negative curvature in DFT, and was followed down on both sides. No barrier was searched for between the gas, the bound state and a path's own start. A lower path, or another reaction altogether, may exist.", "warnings": "The optimiser's points go through the program's interface for dynamics, which can warn of a trajectory's energy whenever the search jumps to an unrelated structure. A real change of electronic state at a given structure shows against its single point, and is then listed as a doubt.", "states": "All of these are r²SCAN+rVV10's, unless a key names another method. An atom's number is its place in the cell, and a bonded neighbour is any atom within about 1.3 times the sum of the covalent radii, which at a saddle can be a mere contact. Energies count from the surface before the step, with any arriving gas far away. An imaginary wavenumber is from DFT's curvature along a direction that the optimiser's model gave, so its size is a lower limit. Where a molecule has no bound empty level, its LUMO is a state of its box. A d band's centre is taken from 10 eV below the Fermi level to 5 eV above. The dipole is the whole cell's, and is positive where its positive end is on top. Lists of vibrations hold the other atoms still, and so can give a smaller imaginary one. Positions are those of the molecule and the atoms that hold it, with the vacuum along +z."}, "known_errors": ["This method's transition states missed our check against measurements: r²SCAN+rVV10 put 18 of 19, mostly of small molecules on silicon and metals, lower against the gas than experiments do, and was off by 0.38 eV on average (76% of their mean size, or 3.7 decades in a rate at 250 °C), and rev-vdW-DF2 by 0.30 eV (59%). A second check judged r²SCAN+rVV10's mean errors by pass marks that we fixed beforehand. Its measurements are mostly of small molecules, and its desorptions mostly of weakly bound ones, near 200 K. The 55 free-energy barriers to desorption from metals were 22% off, mostly too high, which passes, but is no better than guessing one value for all (rev-vdW-DF2 was 30% off, mostly too low, and misses). Without Au and Ag r²SCAN+rVV10's error is 32%, which would miss. The 31 on bare oxides and graphite were 18% off, which passes (rev-vdW-DF2 was 29% off, and misses). The 20 prefactors of desorption were 1.5 decades off, mostly too high, which only just passes, but is no better than guessing one value for all. The 16 free-energy barriers to a first reaction on metals were 26% off, mostly too low, which misses (rev-vdW-DF2 was 26% off, mostly too low, and misses). The 14 free-energy barriers to a layer's decomposition on metals were 51% off, mostly too high, which misses, and is no better than guessing one value for all (rev-vdW-DF2 was 50% off, and misses). The worst was four times too high, in a perfect layer that left its fragments no free site, and 3 more layers gave no value. The 10 chances that a precursor reacts at a collision were 4.2 decades off, too high in 8, which misses, and is no better than guessing one value for all (rev-vdW-DF2 was 4.0 decades off, too high in 8, and misses). About half of those references are our estimates from the dose that saturates a face, whereas the calculation is for its best site. The 12 chances that H₂ or CH₄ reacts at a collision with a metal were 1.6 decades off, too high in 12, which passes (rev-vdW-DF2 was 1.0 decades off, too high in 10, and passes). The 43 full layers' densities were 27% off, which misses. On metals the outcome was right for 42 of 43 molecules that react on heating, and 18 of 27 that leave whole, which misses. Another 5 of its slowest cases hadn't ended. No rate was checked for a precursor of Mo, Ru or Hf, on a native oxide, or for any precursor on a layer.", "In r²SCAN+rVV10, 39 bound states moved by 0.02 eV on average (1% of the binding), and by 0.2 eV at most. The tops of 34 fastest reactions moved by 0.11 eV (11% of the barrier): four were lower by 0.1 to 0.5 eV, and three were higher, the worst by 0.8 and 1.2 eV. Once a slower reaction's top fell by 0.5 eV, which made it the fastest. Both searches share their potentials and their rules for sites, so they can miss the same path.", "Outside the rates, energies are electronic ones, extrapolated to no smearing, with no zero-point, thermal or entropy terms and no spin–orbit coupling. They hold for this slab and coverage, and the slab's size wasn't varied for this case.", "The face is one ideal slab, without steps, defects or impurities other than any that its description names, and it carries one such molecule in each cell.", "These are calculated steps on ideal slabs, and no forecast of whether or where a film grows, even where the methods agree. A rule that we built on such steps called 22 of 50 published cases of selective deposition rightly (44%), where always saying “no selectivity” gets 25."], "binding": {"value": {"quantity": "adsorption energy, which is negative where it binds. With its sign turned it's the barrier to desorption, if none lies in the way of adsorption", "eV": {"r²SCAN+rVV10": -3.68, "optB88-vdW": -3.25, "rev-vdW-DF2": -3.39, "RPBE": -1.62}, "agreement": "The slab's 3 methods with dispersion agree on the sign, and span 0.43 eV, or 12% of r²SCAN+rVV10's value. RPBE, without dispersion, has the same sign as r²SCAN+rVV10."}, "relaxed_poses_above_the_lowest_in_r²SCAN+rVV10_eV": "0.00, 0.30, 0.30, 0.53. These are the relaxations' own energies, before any search for a lower magnetic state.", "held_by": "7 bonds between its C and the face's Mo and 2 bonds between its N and the face's Mo", "shortest_distances_Å": {"its C to the face's Mo": 2.12, "its N to the face's Mo": 2.11}, "its_most_stretched_bond": "C–C, by 8%", "states": {"the surface alone": {"bonded_neighbours_Å": {"Mo59": "10 Mo at 2.65 to 3.14", "Mo60": "10 Mo at 2.65 to 3.14"}, "bader_charges_e": {"Mo59": -0.07, "Mo60": -0.07}, "work_function_eV": 4.74, "d_band_centres_from_the_fermi_level_eV": {"Mo59": -0.34, "Mo60": -0.34}, "dipole_e_Å": 0.08}, "the free molecule": {"bonded_neighbours_Å": {"N66": "C71 1.36, C67 1.38, C65 1.45", "N69": "C71 1.36, C68 1.38, C70 1.45", "C71": "N66 1.36, N69 1.36"}, "bader_charges_e": {"N66": -1.31, "N69": -1.31, "C71": 0.79}, "homo_lumo_gap_eV": {"r²SCAN+rVV10": 4.89}}, "the bound molecule": {"bonded_neighbours_Å": {"Mo59": "C71 2.12, 10 Mo at 2.63 to 3.23", "Mo60": "N69 2.11, C71 2.43, C68 2.57, 10 Mo at 2.70 to 3.16", "N66": "C67 1.45, C65 1.46, C71 1.46, Mo55 2.11", "N69": "C68 1.45, C70 1.46, C71 1.46, Mo60 2.11", "C71": "N66 1.46, N69 1.46, Mo59 2.12, Mo55 2.43, Mo60 2.43"}, "bader_charges_e": {"Mo59": 0.31, "Mo60": 0.36, "N66": -1.15, "N69": -1.15, "C71": 0.05, "sum over the atoms from the gas": -1.12}, "work_function_eV": 3.51, "dipole_e_Å": 0.82}}, "vibrations": {"method": "r²SCAN+rVV10, harmonic, with imaginary wavenumbers written as negative", "moving_atoms": "C5H8N2", "zero_point_energy_less_the_reactants_eV": -0.03, "wavenumbers_per_cm": [3174, 3163, 3109, 3108, 3082, 3080, 2993, 2990, 1477, 1473, 1470, 1465, 1427, 1425, 1326, 1286, 1200, 1197, 1152, 1145, 1131, 1126, 1024, 1001, 955, 883, 859, 805, 767, 738, 727, 577, 555, 464, 417, 345, 293, 252, 243, 240, 195, 158, 141, 116, 61]}, "positions_Å": "Mo55 8.14 0.01 12.65; Mo56 7.24 2.58 12.73; Mo59 10.98 -0.07 12.68; Mo60 9.96 2.59 12.64; C65 8.48 -0.71 15.81; N66 8.52 0.25 14.70; C67 7.64 1.41 14.74; C68 8.48 2.60 14.74; N69 9.86 2.15 14.70; C70 10.75 2.51 15.81; C71 9.81 0.76 14.24; H72 8.75 -0.22 16.75; H73 7.47 -1.13 15.87; H74 9.19 -1.50 15.58; H75 6.76 1.31 15.37; H76 8.27 3.46 15.37; H77 10.81 3.60 15.87; H78 10.38 2.10 16.75; H79 11.74 2.11 15.58"}, "reactions": [{"sort": "scission of one of its C–H bonds", "equation": "IMe → C₅H₇N₂* + H*, by C–H scission", "reacting_bonds": {"where_the_path's_search_began": "at a C bonded to three H and one N, with the molecule's H brought to a Mo atom bonded to ten Mo, and its C to a Mo atom bonded to ten Mo", "bonds_to_break": ["C65–H72"], "pairs_that_the_search_drew_together": ["H72–Mo52", "C65–Mo64"]}, "outcome": "One saddle was found on the path. The product has a lower form, which a learned potential found and DFT relaxed, and the way to it wasn't calculated. The reaction energy is that form's.", "values": [{"quantity": "barrier, from the bound molecule to the highest saddle", "eV": {"r²SCAN+rVV10": 0.97, "optB88-vdW": 1.01, "rev-vdW-DF2": 0.94, "RPBE": 1.09}, "agreement": "The slab's 3 methods with dispersion span 0.07 eV, or 7% of r²SCAN+rVV10's value."}, {"quantity": "energy of the highest saddle, from the reactants apart", "eV": {"r²SCAN+rVV10": -2.71, "optB88-vdW": -2.25, "rev-vdW-DF2": -2.45, "RPBE": -0.53}, "agreement": "The slab's 3 methods with dispersion agree on the sign, and span 0.46 eV, or 17% of r²SCAN+rVV10's value. RPBE, without dispersion, has the same sign as r²SCAN+rVV10."}, {"quantity": "reaction energy with all the products on the surface, from the reactants apart", "eV": {"r²SCAN+rVV10": -4.09, "optB88-vdW": -3.46, "rev-vdW-DF2": -3.69, "RPBE": -1.71}, "agreement": "The slab's 3 methods with dispersion agree on the sign, and span 0.63 eV, or 15% of r²SCAN+rVV10's value. RPBE, without dispersion, has the same sign as r²SCAN+rVV10."}], "states": [{"state": "the path's start", "is": "a minimum", "energy_eV": -3.68, "lengths_Å": {"C65–H72": 1.09, "H72–Mo52": 3.47, "C65–Mo64": 3.75}, "bonded_neighbours_Å": {"Mo52": "N66 2.10, C71 2.43, C67 2.55, 10 Mo at 2.70 to 3.16", "Mo64": "10 Mo at 2.62 to 3.16", "C65": "H72 1.09, H74 1.09, H73 1.09, N66 1.46", "H72": "C65 1.09"}, "bader_charges_e": {"Mo52": 0.36, "Mo64": -0.06, "C65": 0.36, "H72": 0.03, "sum over the atoms from the gas": -1.12}, "work_function_eV": 3.51, "dipole_e_Å": 0.82, "other_bonds_since_the_reactants": "Mo49–C71, Mo52–N66, Mo52–C67, Mo52–C71, Mo53–C68, Mo53–N69, Mo53–C71, Mo56–C67 and 1 more formed"}, {"state": "the saddle", "is": "a saddle", "energy_eV": -2.71, "lengths_Å": {"C65–H72": 1.51, "H72–Mo52": 2.95, "C65–Mo64": 2.52}, "imaginary_wavenumber_per_cm": 1052, "bonded_neighbours_Å": {"Mo52": "N66 2.16, C71 2.35, C67 2.42, 10 Mo at 2.63 to 3.17", "Mo64": "H72 1.83, C65 2.52, 10 Mo at 2.69 to 3.18", "C65": "H73 1.09, H74 1.09, N66 1.43, Mo64 2.52", "H72": "Mo64 1.83, Mo63 2.10"}, "bader_charges_e": {"Mo52": 0.31, "Mo64": 0.16, "C65": 0.22, "H72": -0.2, "sum over the atoms from the gas": -1.37}, "work_function_eV": 3.57, "dipole_e_Å": 0.78, "other_bonds_since_the_reactants": "Mo49–C71, Mo52–N66, Mo52–C67, Mo52–C71, Mo53–N69, Mo53–C71, Mo56–C67, Mo56–C68 and 1 more formed"}, {"state": "the path's end", "is": "a minimum", "energy_eV": -3.93, "lengths_Å": {"C65–H72": 2.53, "H72–Mo52": 3.75, "C65–Mo64": 2.4}, "bonded_neighbours_Å": {"Mo52": "N66 2.14, C65 2.35, C71 2.41, C67 2.44, 10 Mo at 2.70 to 3.17", "Mo64": "H72 2.06, C65 2.40, 10 Mo at 2.66 to 3.19", "C65": "H73 1.09, H74 1.11, N66 1.44, Mo52 2.35, Mo64 2.40", "H72": "Mo59 1.92, Mo63 1.96, Mo64 2.06"}, "bader_charges_e": {"Mo52": 0.39, "Mo64": 0.25, "C65": 0.02, "H72": -0.49, "sum over the atoms from the gas": -1.84}, "work_function_eV": 3.63, "dipole_e_Å": 0.74, "other_bonds_since_the_reactants": "Mo49–C71, Mo52–C65, Mo52–N66, Mo52–C67, Mo52–C71, Mo53–N69, Mo53–C71, Mo56–C67 and 4 more formed"}, {"state": "the settled product", "bonded_neighbours_Å": {"Mo52": "N66 2.13, C65 2.37, C71 2.37, C67 2.42, 10 Mo at 2.69 to 3.16", "Mo64": "C65 2.36, 10 Mo at 2.65 to 3.15", "C65": "H73 1.09, H74 1.11, N66 1.45, Mo64 2.36, Mo52 2.37", "H72": "Mo58 1.93, Mo59 2.04, Mo54 2.04"}, "bader_charges_e": {"Mo52": 0.39, "Mo64": 0.14, "C65": -0.04, "H72": -0.51}, "work_function_eV": 3.65, "dipole_e_Å": 0.73}], "vibrations_at_its_top": {"method": "r²SCAN+rVV10, harmonic, with imaginary wavenumbers written as negative", "moving_atoms": "C5H8N2", "zero_point_energy_less_the_reactants_eV": -0.22, "wavenumbers_per_cm": [3161, 3124, 3119, 3116, 3085, 3041, 2989, 1644, 1474, 1472, 1425, 1407, 1321, 1289, 1262, 1193, 1180, 1152, 1105, 1079, 1045, 1002, 966, 893, 873, 819, 777, 745, 704, 638, 577, 561, 535, 431, 402, 363, 331, 280, 259, 250, 180, 154, 130, 99, -1056]}, "positions_Å": {"the saddle": "Mo49 3.53 5.21 12.66; Mo52 4.57 2.55 12.55; Mo53 6.37 5.13 12.64; Mo56 7.31 2.53 12.74; Mo63 2.73 -0.03 12.56; Mo64 1.80 2.55 12.70; C65 3.00 2.40 14.91; N66 4.33 2.89 14.68; C67 5.56 2.20 14.73; C68 6.63 3.21 14.77; N69 5.95 4.52 14.69; C70 6.03 5.36 15.89; C71 4.60 4.24 14.20; H72 2.30 1.39 14.04; H73 3.04 1.60 15.65; H74 2.37 3.22 15.25; H75 5.60 1.26 15.28; H76 7.40 3.15 15.54; H77 5.63 4.82 16.76; H78 7.08 5.62 16.06; H79 5.45 6.26 15.72", "the settled product": "Mo49 3.54 5.21 12.67; Mo52 4.56 2.52 12.61; Mo53 6.37 5.11 12.64; Mo54 5.45 7.72 12.60; Mo56 7.30 2.55 12.73; Mo58 0.94 -2.58 12.61; Mo59 -0.01 0.01 12.62; Mo64 1.79 2.59 12.60; C65 3.16 2.16 14.48; N66 4.40 2.88 14.71; C67 5.67 2.24 14.74; C68 6.68 3.29 14.77; N69 5.94 4.57 14.70; C70 6.02 5.43 15.89; C71 4.60 4.24 14.24; H72 -0.35 -1.67 13.72; H73 3.20 1.22 15.04; H74 2.33 2.80 14.85; H75 5.75 1.31 15.29; H76 7.47 3.28 15.51; H77 5.66 4.90 16.77; H78 7.06 5.74 16.02; H79 5.41 6.32 15.71"}}], "rates": {"about": "Rates are by transition-state theory, from each named method's energies on r²SCAN+rVV10's structures, with a value for each temperature. The spread is the range of the methods' logarithms. rev-vdW-DF2 and optB88-vdW are close kin, so their agreement shows little. Gases are ideal, with their translation, rigid rotation, symmetry number and spin. Calculated vibrations are r²SCAN+rVV10's harmonic ones, of the whole molecule and of the surface's light atoms that it engages. A small imaginary one counts as real, and any under 50 cm⁻¹ is raised to that. Every site is taken to cover 0.2 nm², to match the calculated one, to ignore its neighbours and to trap each molecule that strikes it while it's empty. Desorption follows from that by detailed balance. “At once” marks a constant over kT/h, about 10¹³ s⁻¹, where this theory fails and no spread is given. A reaction's rate is how fast an unreacted site is converted for good, if that were its only reaction. A product can fall back until its by-product leaves, or until a further step uses it up, which is assumed to take a second. Only the time that a site spends unreacted is counted, so a rate can exceed that step's. An H atom that splits off an arriving molecule on a metal is assumed not to return. The rate includes the wait for a molecule, so it can't exceed the collisions, and methods that all reach that limit may still differ on the barrier. Tunnelling, other conformers and a weakly bound molecule's free gliding are left out, so the spread isn't the whole error. These are single steps on an ideal face, and not rates of growth.", "celsius": [150, 250, 350, 450], "gas_pressure_Pa": 10, "log10_collisions_with_a_site_per_second": [4.4, 4.4, 4.3, 4.3], "the_whole_molecule": {"vibrations": "calculated", "entropy_of_adsorption_J_per_mol_K_at_250_C_and_1_bar": -211, "desorption": {"log10_prefactor_per_second_at_250_C": 19.2, "arrhenius_activation_energy_eV_at_250_C": {"r²SCAN+rVV10": 3.66, "rev-vdW-DF2": 3.37, "optB88-vdW": 3.23}, "log10_rate_constant_per_second": {"r²SCAN+rVV10": [-24.4, -16.1, -10.4, -6.4], "rev-vdW-DF2": [-21.0, -13.3, -8.1, -4.4], "optB88-vdW": [-19.4, -12.0, -7.0, -3.4], "spread": [5.0, 4.1, 3.4, 3.0]}}, "log10_share_of_sites_taken_if_it_did_not_react": {"r²SCAN+rVV10": [0.0, 0.0, 0.0, 0.0], "rev-vdW-DF2": [0.0, 0.0, 0.0, 0.0], "optB88-vdW": [0.0, 0.0, 0.0, 0.0], "spread": [0.0, 0.0, 0.0, 0.0]}}, "reactions": [{"equation": "IMe → C₅H₇N₂* + H*, by C–H scission", "note": "By r²SCAN+rVV10 at 450 °C its H could return within a second, so its rate holds only if that H is carried off.", "vibrations": "calculated", "over_its_transition_state_from_the_bound_molecule": {"log10_prefactor_per_second_at_250_C": 12.8, "arrhenius_activation_energy_eV_at_250_C": {"r²SCAN+rVV10": 0.81, "rev-vdW-DF2": 0.78, "optB88-vdW": 0.84}, "log10_rate_constant_per_second": {"r²SCAN+rVV10": [3.1, 5.0, 6.2, 7.2], "rev-vdW-DF2": [3.5, 5.3, 6.5, 7.4], "optB88-vdW": [2.7, 4.6, 5.9, 6.9], "spread": [0.8, 0.7, 0.6, 0.5]}}, "log10_reverse_rate_constant_per_second": {"r²SCAN+rVV10": [-3.3, -0.1, 2.1, 3.7], "rev-vdW-DF2": [-1.6, 1.3, 3.2, 4.6], "optB88-vdW": [-1.3, 1.5, 3.4, 4.8], "spread": [2.0, 1.6, 1.3, 1.1]}, "log10_chance_that_a_colliding_molecule_reacts_before_it_leaves": {"r²SCAN+rVV10": [0.0, 0.0, 0.0, 0.0], "rev-vdW-DF2": [0.0, 0.0, 0.0, 0.0], "optB88-vdW": [0.0, 0.0, 0.0, 0.0], "spread": [0.0, 0.0, 0.0, 0.0]}, "log10_rate_per_site_per_second": {"r²SCAN+rVV10": [3.1, 4.3, 4.3, 4.3], "rev-vdW-DF2": [3.5, 4.3, 4.3, 4.3], "optB88-vdW": [2.7, 4.2, 4.3, 4.3], "spread": [0.8, 0.1, 0.0, 0.0]}}]}, "run_times": ["placing of the adsorbate's starts, by geometry alone: 3 s on 4 vCPUs (Intel Xeon).", "relaxations with a learned potential, and not DFT, 2 runs (79 atoms): 3 to 33 s each on one shared H100.", "anneals by molecular dynamics, and relaxations with a learned potential, and not DFT, 2 runs (79 atoms): 25 to 26 s each on one shared H100.", "search for poses with the learned potential PET-MAD-S 1.6.0 and D3 (79 atoms): 582 s on 16 vCPUs (AMD EPYC).", "r²SCAN+rVV10 relaxation, with the learned potential PET-MAD choosing the steps, 6 runs (64 to 79 atoms): 118 to 794 s each on 16 vCPUs (AMD EPYC).", "r²SCAN+rVV10 single point, with a search for lower electronic states, 6 runs (64 to 79 atoms): 643 to 2,190 s each on 16 vCPUs (AMD EPYC, Intel Xeon).", "r²SCAN+rVV10 relaxation of a molecule in the DFT code, with the learned potential PET-MAD choosing the steps (15 atoms): 20 s on 8 vCPUs (AMD EPYC).", "r²SCAN+rVV10 single point of a molecule in the DFT code, with a search for lower electronic states (15 atoms): 32 s on 8 vCPUs (AMD EPYC).", "search for the step's paths with the learned potential PET-MAD and D3(BJ) (79 atoms): 1,398 s on 16 vCPUs (AMD EPYC).", "r²SCAN+rVV10 search for saddles and their ends in the DFT code, with the learned potential PET-MAD choosing the steps (79 atoms): 3,279 s on 16 vCPUs (AMD EPYC).", "rev-vdW-DF2 single point, with a search for lower electronic states, 3 runs (64 to 79 atoms): 342 to 482 s each on 16 vCPUs (AMD EPYC).", "optB88-vdW single point, with a search for lower electronic states, 3 runs (64 to 79 atoms): 237 to 464 s each on 16 vCPUs (AMD EPYC).", "RPBE single point, with a search for lower electronic states, 3 runs (64 to 79 atoms): 231 to 551 s each on 16 vCPUs (AMD EPYC, Intel Xeon).", "rev-vdW-DF2 single point of a molecule in the DFT code, with a search for lower electronic states (15 atoms): 30 s on 8 vCPUs (AMD EPYC).", "optB88-vdW single point of a molecule in the DFT code, with a search for lower electronic states (15 atoms): 42 s on 8 vCPUs (Intel Xeon).", "RPBE single point of a molecule in the DFT code, with a search for lower electronic states (15 atoms): 17 s on 8 vCPUs (AMD EPYC).", "rev-vdW-DF2 single points on 3 structures in the DFT code, with a search for lower electronic states (79 atoms): 1,406 s on 16 vCPUs (AMD EPYC).", "optB88-vdW single points on 3 structures in the DFT code, with a search for lower electronic states (79 atoms): 1,436 s on 16 vCPUs (AMD EPYC).", "RPBE single points on 3 structures in the DFT code, with a search for lower electronic states (79 atoms): 1,508 s on 16 vCPUs (Intel Xeon).", "r²SCAN+rVV10 force constants by finite differences in the DFT code, 6 runs (79 atoms): 2,440 to 3,681 s each on 16 vCPUs (AMD EPYC).", "r²SCAN+rVV10 force constants by finite differences in the DFT code (15 atoms): 496 s on 8 vCPUs (AMD EPYC)."]}